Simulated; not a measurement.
{"material": "TiAu", "space_group": "P4/nmm (129)", "method": "Plane-wave PAW DFT in our DFT code, on a perfect, fully ordered crystal, which may really be disordered, or stable only at another pressure or temperature. The main method, r²SCAN, relaxed it at 0 K within its space group, and searched its primitive cell for a lower electronic or magnetic state. Its Fermi surface is in r²SCAN, PBEsol, LAK (the meta-GGA of Lebeda, Aschebrock and Kümmel), HSE06 and r²SCAN with spin–orbit coupling, all from that structure and any moments, with no further search. Spin–orbit coupling is left out unless it's named. The interpolated bands were cut into sheets at a row of energies, for a thermal mean at 295 K, and Chambers's formula was summed over the electrons' semiclassical orbits on them, without magnetic breakdown. Except in any section on phonons, the scattering isn't calculated. Every state is assumed to have either the same mean free path λ or the same relaxation time, whose size then cancels from the weak-field Hall coefficient.", "definitions": "The Hall tensor R is that of E = (R B) × J, and is negative for electrons. Its mean is a third of its trace. The Hall density is 1/|eR|, from that mean, and counts the carriers only for a single round pocket. ρλ is the resistivity times an equal path, and its mean is that of the mean conductivity. The Hall mobility is the size of the mean R over the mean resistivity, so in an anisotropic metal it mixes directions. It's left out where the anisotropy is extreme, or puts it above the mobility for every choice of axes. The ballistic conductance is per area of the named plane. x lies along a, y in the plane of a and b, and z at right angles to both.", "tests": "Our tests, as shares of a Hall tensor's largest component (or of 0.5e-10 m³/C, if that is more), for assumed scattering: in the main method, finer meshes and sheets moved about 4,000 metals' tensors at 0 K by a median 0.3%, about one in 100 by over 10%, and the worst by 56%. Our own sum over the triangles stands in for the orbits where the usual sheets failed, where ρλ differs over tenfold between directions, or where the tensors at 0 and 295 K lie very far apart. In PBEsol, VASP with BoltzTraP2 repeated 131 cells of up to 8 atoms within a median 2.5% for equal paths and 5% for equal times, though a tenth were over about 20% off, and the worst 73%. The finer settings moved the mean transverse magnetoresistance at 100 T nm by a median 0.3% of itself and up to 20%, where it's over 0.001%. HSE06's k-mesh is twice as coarse as the others', and neither it nor the phonons' meshes were tested.", "lab_check": "Our Hall coefficients missed their lab check, which was fixed beforehand for equal paths. In 15 nonmagnetic compounds at room temperature, two of them silicides and none an aluminide, the main method's differed from the measured ones by a median 59%, with one sign wrong, and 5 of 14 elements' signs were wrong too. For equal times the compounds' differed by 57%, with no sign wrong. With the phonons' own scattering they differed by 39%, with no sign wrong, in the 14 that gave a value. Most of the measurements are of films or were read off figures, and three doubtful ones were left out. Other studies of three of our worst misses, which we looked for only afterwards, differ from those used by up to tenfold and lie nearer to ours, so these figures may overstate our errors up to twofold.", "doubts": ["Some of these results are doubtful; see the notes after them."], "with_the_phonons'_scattering": {"method": "The linearised Boltzmann equation was solved at 295 K, at each functional's own 0 K lattice and without spin–orbit coupling, with harmonic phonons and their couplings from density-functional perturbation theory. It leaves out thermal expansion, anharmonicity, defects and all other scattering. The mean free path is ρλ over the resistivity, averaged over three axes.", "by_method": {"r²SCAN": {"Hall_coefficient_1e-10_m3_C": {"field along a": 1.19, "field along c": 1.24, "mean": 1.21}, "resistivity_uohm_cm": {"along a": 12.7, "along c": 32.3, "mean": 15.9}, "mean_free_path_nm": 8.71, "Hall_mobility_cm2_V_s": 7.6, "cell_lengths_A": [3.327, 3.327, 6.083]}, "PBEsol": {"Hall_coefficient_1e-10_m3_C": {"field along a": 0.914, "field along c": 0.962, "mean": 0.93}, "resistivity_uohm_cm": {"along a": 12.3, "along c": 29.2, "mean": 15.2}, "mean_free_path_nm": 9.05, "Hall_mobility_cm2_V_s": 6.1, "cell_lengths_A": [3.307, 3.307, 6.01]}, "RPBE": {"Hall_coefficient_1e-10_m3_C": {"field along a": 0.885, "field along c": 1.12, "mean": 0.962}, "resistivity_uohm_cm": {"along a": 13.8, "along c": 33.8, "mean": 17.1}, "mean_free_path_nm": 8.44, "Hall_mobility_cm2_V_s": 5.6, "cell_lengths_A": [3.376, 3.376, 6.175]}}, "the_resistivity's_lab_check": "This method missed its lab check. At room temperature the main method differed from the measured phonon-limited resistivities of 10 compounds by a factor of 1.6 on average (7 too low). Studies of one compound can differ by 70%. It differed from 16 less certain values, most of which include defects' resistance, by a factor of 1.9 on average (15 too low)."}, "Hall_coefficient_at_295_K_for_assumed_scattering_1e-10_m3_C": {"r²SCAN": {"equal_mean_free_paths": {"field along a": 0.65, "field along c": 0.937, "mean": 0.746}, "equal_relaxation_times": {"field along a": 0.086, "field along c": 1.49, "mean": 0.555}}, "PBEsol": {"equal_mean_free_paths": {"field along a": 0.486, "field along c": 0.853, "mean": 0.609}, "equal_relaxation_times": {"field along a": -0.048, "field along c": 1.33, "mean": 0.413}}, "LAK": {"equal_mean_free_paths": {"field along a": 0.965, "field along c": 1.23, "mean": 1.05}, "equal_relaxation_times": {"field along a": 0.242, "field along c": 1.67, "mean": 0.719}}, "HSE06": {"equal_mean_free_paths": {"field along a": 1.31, "field along c": 1.73, "mean": 1.45}, "equal_relaxation_times": {"field along a": 0.357, "field along c": 1.64, "mean": 0.785}}, "r²SCAN with spin–orbit coupling": {"equal_mean_free_paths": {"field along a": 1.19, "field along c": 1.11, "mean": 1.16}, "equal_relaxation_times": {"field along a": 0.355, "field along c": 1.56, "mean": 0.757}}}, "its_mean_for_equal_paths": {"sign": "All 5 methods with a value have it positive, though they share that assumption.", "range_across_methods_1e-10_m3_C": 0.841, "as_percent_of_their_mean_size": 84.0}, "from_that_mean": {"r²SCAN": {"sign": "as of holes", "Hall_density_1e22_per_cm3": 8.37, "Hall_density_per_atom": 1.41, "Hall_mobility_for_each_nm_of_path_cm2_V_s": 0.533}, "PBEsol": {"sign": "as of holes", "Hall_density_1e22_per_cm3": 10.3, "Hall_density_per_atom": 1.73, "Hall_mobility_for_each_nm_of_path_cm2_V_s": 0.434}, "LAK": {"sign": "as of holes", "Hall_density_1e22_per_cm3": 5.94, "Hall_density_per_atom": 0.999, "Hall_mobility_for_each_nm_of_path_cm2_V_s": 0.755}, "HSE06": {"sign": "as of holes", "Hall_density_1e22_per_cm3": 4.29, "Hall_density_per_atom": 0.722, "Hall_mobility_for_each_nm_of_path_cm2_V_s": 1.05}, "r²SCAN with spin–orbit coupling": {"sign": "as of holes", "Hall_density_1e22_per_cm3": 5.37, "Hall_density_per_atom": 0.903, "Hall_mobility_for_each_nm_of_path_cm2_V_s": 0.819}}, "by_band_in_r²SCAN_for_equal_paths": {"about": "The bands near the Fermi level, upwards in energy, but for those with next to no part. Two that a screw axis sticks together on a face of the zone count as one.", "bands": [{"percent_of_the_conductivity": 100.0, "part_of_the_mean_Hall_coefficient_1e-10_m3_C": 0.746}]}, "magnetoresistance": {"about": "The rise of the resistivity in a field, in % and to no finer than 0.001, for equal paths. It depends only on the field times the path. A mean is over fields and currents along x, y and z. These values have no lab check.", "transverse_mean": {"r²SCAN": {"100 T nm": 0.25, "1000 T nm": 15.0}, "PBEsol": {"100 T nm": 0.27, "1000 T nm": 16.0}, "LAK": {"100 T nm": 0.24, "1000 T nm": 15.0}, "HSE06": {"100 T nm": 0.26, "1000 T nm": 14.0}, "r²SCAN with spin–orbit coupling": {"100 T nm": 0.66, "1000 T nm": 22.0}}, "longitudinal_mean": {"r²SCAN": {"100 T nm": 0.1, "1000 T nm": 4.7}, "PBEsol": {"100 T nm": 0.12, "1000 T nm": 5.4}, "LAK": {"100 T nm": 0.091, "1000 T nm": 3.9}, "HSE06": {"100 T nm": 0.072, "1000 T nm": 3.1}, "r²SCAN with spin–orbit coupling": {"100 T nm": 0.13, "1000 T nm": 4.0}}, "in_r²SCAN_at_100_T_nm": {"field along x": {"current along x": 0.056, "current along y": 0.1, "current along z": 0.46}, "field along y": {"current along x": 0.1, "current along y": 0.056, "current along z": 0.46}, "field along z": {"current along x": 0.18, "current along y": 0.18, "current along z": 0.2}}}, "Fermi_surface": {"r²SCAN": {"rho_lambda_1e-16_ohm_m2": {"along a": 11.3, "along c": 27.1, "mean": 14.0}, "mean_speed_1e5_m_s": 4.74, "ballistic_conductance_1e15_S_m2": {"(001)": 0.339, "(100)": 0.634, "(110)": 0.584, "(101)": 0.578, "(111)": 0.561}}, "PBEsol": {"rho_lambda_1e-16_ohm_m2": {"along a": 11.4, "along c": 26.4, "mean": 14.0}, "mean_speed_1e5_m_s": 4.47, "ballistic_conductance_1e15_S_m2": {"(001)": 0.346, "(100)": 0.63, "(110)": 0.579, "(101)": 0.575, "(111)": 0.558}}, "LAK": {"rho_lambda_1e-16_ohm_m2": {"along a": 11.2, "along c": 27.3, "mean": 13.9}, "mean_speed_1e5_m_s": 4.89, "ballistic_conductance_1e15_S_m2": {"(001)": 0.339, "(100)": 0.635, "(110)": 0.591, "(101)": 0.58, "(111)": 0.565}}, "HSE06": {"rho_lambda_1e-16_ohm_m2": {"along a": 11.0, "along c": 29.3, "mean": 13.9}, "mean_speed_1e5_m_s": 5.83, "ballistic_conductance_1e15_S_m2": {"(001)": 0.341, "(100)": 0.642, "(110)": 0.6, "(101)": 0.585, "(111)": 0.569}}, "r²SCAN with spin–orbit coupling": {"rho_lambda_1e-16_ohm_m2": {"along a": 11.2, "along c": 31.2, "mean": 14.2}, "mean_speed_1e5_m_s": 4.61, "ballistic_conductance_1e15_S_m2": {"(001)": 0.311, "(100)": 0.631, "(110)": 0.587, "(101)": 0.573, "(111)": 0.558}}}, "at_0_K": {"Hall_coefficient_1e-10_m3_C": {"r²SCAN": {"equal_mean_free_paths": {"field along a": 0.638, "field along c": 0.92, "mean": 0.732}, "equal_relaxation_times": {"field along a": 0.102, "field along c": 1.49, "mean": 0.564}}}, "largest_change_of_a_component_with_finer_meshes_and_sheets_in_r²SCAN": {"equal_mean_free_paths": {"1e-10_m3_C": 0.001, "percent_of_the_largest_component": 0.1}, "equal_relaxation_times": {"1e-10_m3_C": 0.003, "percent_of_the_largest_component": 0.2}}}, "copper_calculated_likewise": {"Hall_coefficient_at_295_K_1e-10_m3_C": {"with_the_phonons'_scattering": {"r²SCAN": -0.399, "PBEsol": -0.389, "RPBE": -0.477}, "equal_mean_free_paths": {"r²SCAN": -0.357, "PBEsol": -0.358, "LAK": -0.35, "HSE06": -0.375}, "equal_relaxation_times": {"r²SCAN": -0.452, "PBEsol": -0.453, "LAK": -0.444, "HSE06": -0.472}}, "transverse_magnetoresistance_at_100_T_nm_percent": {"r²SCAN": 0.027, "PBEsol": 0.027, "LAK": 0.027, "HSE06": 0.028}}, "structure_in_r²SCAN": {"conventional_cell": {"lengths_A": [3.3266, 3.3266, 6.0834], "angles_deg": [90.0, 90.0, 90.0]}, "primitive_vectors_A": [[3.3266, 0.0, 0.0], [0.0, 3.3266, 0.0], [0.0, 0.0, 6.0834]], "fractional_sites": [["Ti", 0.5, 0.0, 0.1361], ["Ti", 0.0, 0.5, 0.8639], ["Au", 0.5, 0.0, 0.6396], ["Au", 0.0, 0.5, 0.3604]]}, "notes_on_the_results": {"doubts": ["In HSE06 the program warned of a possible lower state, with a gap or unpaired spins, though true metals can get that warning too. None was searched for.", "In r²SCAN its ρλ differs 2.4-fold between directions, so a polycrystal's Hall coefficient can lie far from this mean."]}, "run_times": ["r²SCAN relaxation of the crystal, with a search for lower electronic states, in our DFT code (4 atoms): 102 s on 32 vCPUs (AMD EPYC).", "r²SCAN Fermi sheets at 295 K, with their orbits in a magnetic field, in our DFT code (4 atoms): 17 s on 16 vCPUs (Intel Xeon).", "r²SCAN Fermi sheets at 0 K, with their orbits in a magnetic field, in our DFT code, 2 runs (4 atoms): 19 to 25 s each on 16 vCPUs (AMD EPYC 9755, Intel Xeon).", "PBEsol Fermi sheets at 295 K, with their orbits in a magnetic field, in our DFT code (4 atoms): 53 s on 16 vCPUs (Intel Xeon).", "LAK Fermi sheets at 295 K, with their orbits in a magnetic field, in our DFT code (4 atoms): 35 s on 16 vCPUs (Intel Xeon).", "HSE06 Fermi sheets at 295 K, with their orbits in a magnetic field, in our DFT code (4 atoms): 21 s on 16 vCPUs (AMD EPYC).", "r²SCAN with spin–orbit coupling Fermi sheets at 295 K, with their orbits in a magnetic field, in our DFT code (4 atoms): 97 s on 16 vCPUs (Intel Xeon).", "r²SCAN phonons and their Hall coefficient, in our DFT code (4 atoms): 797 s on 32 vCPUs (Intel Xeon).", "PBEsol relaxation of the crystal, with a search for lower electronic states, in our DFT code (4 atoms): 231 s on 32 vCPUs (Intel Xeon).", "PBEsol phonons and their Hall coefficient, in our DFT code (4 atoms): 446 s on 32 vCPUs (Intel Xeon).", "RPBE relaxation of the crystal, with a search for lower electronic states, in our DFT code (4 atoms): 29 s on 32 vCPUs (AMD EPYC).", "RPBE phonons and their Hall coefficient, in our DFT code (4 atoms): 527 s on 32 vCPUs (Intel Xeon)."]}